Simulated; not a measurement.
{"what": "Decomposition of HMe-amd in the gas", "formula": "C4H10N2", "abbreviations": {"HMe-amd": "N,N'-dimethylacetamidine, C4H10N2"}, "about": "The first step by which one uncharged molecule falls into two, in the gas, which competes with atomic layer deposition. Routes of several steps, chains of radicals, reactions between molecules and those on surfaces weren't searched, and any of them can be far faster. The molecule is a precursor, a co-reactant or a possible by-product of a cycle that deposits a conductor, and may never have been made. Formulas show which atoms are joined, and no multiple bonds.", "method": {"program": "The DFT code, in Gaussian basis sets, with all electrons and scalar relativity (X2C), but for the values that are marked as in plane waves.", "search": "The learned potential OrbMol-v2 searched each species' shapes, conformers and spins. It also ranked the breaking of every bond outside a ring, and the usual eliminations, in which an atom or group moves through a ring of up to six to another that then leaves. It sought the saddles of up to six with low products. DFT followed the loss of each ligand from a metal, and what the potential found likeliest of the rest. Retro-ene steps, those that break two bonds of a ring, and most within one alkyl group weren't searched.", "structures": "The lowest few forms of each low spin, and the saddles, were relaxed in PBE0-D3(BJ), which also gave the harmonic vibrations. That used x2c-TZVPPall on C and H, and the energies' basis on other atoms.", "energies": "Single points on those structures, each with a search for lower electronic states, in x2c-TZVPPall (quadruple zeta from K on) with added diffuse functions, and with no counterpoise correction. Open shells are unrestricted, and so is a singlet where that lowers it. Each species has the spin that is lowest in ωB97M-V, which is the main method, and a saddle has the molecule's. ωB97M(2) is a double hybrid, which can fail badly for a partly filled d shell.", "CCSD(T)": "On restricted Hartree–Fock orbitals, in x2c-TZVPPall, plus MP2's change on going to x2c-QZVPPall with added diffuse functions. Hf to Hg instead have cc-pwCVTZ-PP and cc-pwCVQZ-PP, with core potentials. The valence is correlated, with any shells just under it. It isn't extrapolated to a complete basis.", "plane_waves": "Four functionals that are used on metals' surfaces are shown for comparison, and enter no rate. They are PAW single points on the same structures and spins, with 10 Å or more between periodic images, and cutoffs centred on 510 or 570 eV. RPBE has no dispersion, and optB88-vdW is close kin to rev-vdW-DF2, so their agreement shows little.", "thermal_terms": "An ideal gas of rigid rotors with unscaled harmonic vibrations, in one conformer. The entropy of modes under about 100 cm⁻¹ is damped by Grimme's formula. All the methods share these terms, and the spin–orbit shift.", "charges_and_bond_orders": "Intrinsic charges come from the DFT code's own form of intrinsic atomic orbitals, and bond orders are Wiberg–Mayer indices in similar orbitals.", "rates": "A channel with a saddle has transition-state theory's rate, with no tunnelling. One without is a rough ceiling, as no path was calculated: the equilibrium constant, times the rate at which its products would rejoin at every collision of hard spheres 5 Å across. That ceiling and kT/h cap every channel. A barrier to rejoining, a change of spin or the need to line up can make the real rate lower by powers of ten. Each is then slowed to 100 Pa of N2 by Lindemann and Hinshelwood's formula, with strong collisions and harmonic states. They're forward rates alone, and an error of 10 kJ/mol changes one 8-fold at 300 °C. The shared entropies' error can be tenfold too, and isn't in the spread."}, "check_against_measurements": "On 36 measured main-group bond enthalpies (nearly all to H, halogens or alkyls, and none of them to Ga or In), ωB97M-V is off by a mean of 10 kJ/mol (3.1%), and passes the marks that were set beforehand. A check on 9 measured activation energies (of β-hydride elimination from alkyls of B, Al and Ga, and of the decay of SiH4, Si2H6 and GeH4) missed its marks, as only 5 gave a saddle in PBE0. With ωB97M-V added for such saddles, 9 of the same cases give one, and ωB97M-V is off by a mean of 10 kJ/mol (6.3%), and most on Si2H6, whose saddle lies under its products. Its changes between like molecules are 83% off, and too few are clear for a verdict. Against 5 measured rates of silanes' and aluminium alkyls' eliminations at high pressure, the rates were off by a mean factor of 18.1 in ωB97M-V, 19.8 in PBE0-D3(BJ) and 86.0 in r²SCAN-D4. As free-energy barriers, in ωB97M-V, 8 differences between them of over 0.2 eV (0.68 on average) were 29% off, and 100% had the right sign. So ωB97M-V missed our pass mark (tenfold, with differences under 50% off and 85% right in sign). No transition metal's rate was checked, nor the slowing at low pressure.", "searched": {"starts_of_the_molecule": 32, "channels_ranked_by_the_learned_potential": 11, "saddles_sought": 2, "saddles_that_it_found": 2}, "doubts": ["A molecule with a ring or a multiple bond often falls apart fastest by a shift of hydrogen, a retro-ene step or its ring's opening, which the total lacks."], "channels": [{"reaction": "HMe-amd → CH3NHC(CH3)N + CH3", "how": "a covalent bond breaks", "products_less_the_molecule": {"enthalpy_at_298_K_kJ_per_mol": {"ωB97M-V": 323.8, "PBE0-D3(BJ)": 317.0, "r²SCAN-D4": 292.1, "ωB97M(2)": 328.0, "CCSD(T)": 317.9}, "agreement": "They agree on its sign, and span 36 kJ/mol, or 11% of ωB97M-V's.", "the_same_in_plane_waves": {"rev-vdW-DF2": 325.2, "r²SCAN+rVV10": 294.0, "optB88-vdW": 314.6, "RPBE": 283.6}, "PBE0-D3(BJ)_entropy_at_298_K_and_1_bar_J_per_mol_K": 169}, "ceiling_on_the_forward_rate_at_300_°C": {"log10_per_s_in_100_Pa_of_N2": {"ωB97M-V": -10.5, "PBE0-D3(BJ)": -9.8, "r²SCAN-D4": -7.6, "ωB97M(2)": -10.8, "CCSD(T)": -9.9}, "in_ωB97M-V": {"at_high_pressure": {"log10_per_s": -10.5, "Arrhenius_energy_kJ_per_mol": 325, "log10_of_the_prefactor_per_s": 19.2}, "log10_of_the_share_of_10_Pa_of_this_reactant_that_this_step_alone_would_split_at_equilibrium": -8.2}}}, {"reaction": "HMe-amd → CH3NC(CH3)NH + CH3", "how": "a covalent bond breaks", "products_less_the_molecule": {"enthalpy_at_298_K_kJ_per_mol": {"ωB97M-V": 331.5, "PBE0-D3(BJ)": 324.0, "r²SCAN-D4": 297.1, "ωB97M(2)": 336.1, "CCSD(T)": 325.4}, "agreement": "They agree on its sign, and span 39 kJ/mol, or 12% of ωB97M-V's.", "the_same_in_plane_waves": {"rev-vdW-DF2": 325.7, "r²SCAN+rVV10": 298.9, "optB88-vdW": 316.2, "RPBE": 285.3}, "PBE0-D3(BJ)_entropy_at_298_K_and_1_bar_J_per_mol_K": 161}, "ceiling_on_the_forward_rate_at_300_°C": {"log10_per_s_in_100_Pa_of_N2": {"ωB97M-V": -11.7, "PBE0-D3(BJ)": -11.0, "r²SCAN-D4": -8.6, "ωB97M(2)": -12.1, "CCSD(T)": -11.1}, "in_ωB97M-V": {"at_high_pressure": {"log10_per_s": -11.7, "Arrhenius_energy_kJ_per_mol": 332, "log10_of_the_prefactor_per_s": 18.6}, "log10_of_the_share_of_10_Pa_of_this_reactant_that_this_step_alone_would_split_at_equilibrium": -8.8}}}, {"reaction": "HMe-amd → CH3NCCH2 + CH3NH2", "how": "H moves from C to N through a ring of 4 atoms, and the bond between that N and C breaks", "products_less_the_molecule": {"enthalpy_at_298_K_kJ_per_mol": {"ωB97M-V": 149.1, "PBE0-D3(BJ)": 158.6, "r²SCAN-D4": 149.5, "ωB97M(2)": 151.4, "CCSD(T)": 148.4}, "agreement": "They agree on its sign, and span 10 kJ/mol, or 7% of ωB97M-V's.", "the_same_in_plane_waves": {"rev-vdW-DF2": 143.5, "r²SCAN+rVV10": 153.1, "optB88-vdW": 140.0, "RPBE": 105.5}, "PBE0-D3(BJ)_entropy_at_298_K_and_1_bar_J_per_mol_K": 169}, "saddle": {"notes": "It's the lowest of 40 tries with the learned potential, refined in PBE0-D3(BJ). Only the potential's own saddle, which lies close by, was followed downhill to both sides.", "over_the_molecule": {"enthalpy_at_298_K_kJ_per_mol": {"ωB97M-V": 314.4, "PBE0-D3(BJ)": 304.0, "r²SCAN-D4": 297.8, "ωB97M(2)": 315.9, "CCSD(T)": 313.0}, "agreement": "They agree on its sign, and span 18 kJ/mol, or 6% of ωB97M-V's.", "the_same_in_plane_waves": {"rev-vdW-DF2": 284.3, "r²SCAN+rVV10": 297.3, "optB88-vdW": 289.8, "RPBE": 285.5}, "PBE0-D3(BJ)_entropy_at_298_K_and_1_bar_J_per_mol_K": -13}, "in_PBE0-D3(BJ)": {"imaginary_wavenumber_cm⁻¹": 1499, "breaking": [{"bond": "C–H", "length_Å": 1.541, "PBE0_order": 0.34}, {"bond": "C–N", "length_Å": 1.546, "PBE0_order": 0.82}], "forming": [{"bond": "N–H", "length_Å": 1.208, "PBE0_order": 0.49}], "atoms_Å": "C 0.000 0.000 0.000; H 0.762 0.750 0.252; H -0.887 0.544 -0.331; H 0.352 -0.574 -0.864; N -0.367 -0.878 1.071; C 0.275 -0.970 2.149; C 0.216 -1.828 3.298; H 1.542 -1.046 3.358; H -0.392 -2.725 3.231; H 0.010 -1.263 4.213; N 1.579 -0.211 2.486; H 1.486 0.794 2.605; C 2.724 -0.578 1.652; H 2.802 -1.667 1.677; H 2.605 -0.256 0.621; H 3.633 -0.145 2.070"}}, "forward_rate_at_300_°C": {"log10_per_s_in_100_Pa_of_N2": {"ωB97M-V": -16.1, "PBE0-D3(BJ)": -15.2, "r²SCAN-D4": -14.6, "ωB97M(2)": -16.3, "CCSD(T)": -16.0}, "in_ωB97M-V": {"at_high_pressure": {"log10_per_s": -16.1, "Arrhenius_energy_kJ_per_mol": 320, "log10_of_the_prefactor_per_s": 13.0}, "log10_of_the_share_of_10_Pa_of_this_reactant_that_this_step_alone_would_split_at_equilibrium": -0.4}}}, {"reaction": "HMe-amd → CH3NC(CH3)NCH2 + H2", "how": "H moves from C to H through a ring of 6 atoms, and the bond between that H and N breaks", "products_less_the_molecule": {"enthalpy_at_298_K_kJ_per_mol": {"ωB97M-V": 139.8, "PBE0-D3(BJ)": 153.7, "r²SCAN-D4": 140.5, "ωB97M(2)": 137.1, "CCSD(T)": 128.9}, "agreement": "They agree on its sign, and span 25 kJ/mol, or 18% of ωB97M-V's.", "the_same_in_plane_waves": {"rev-vdW-DF2": 123.6, "r²SCAN+rVV10": 141.0, "optB88-vdW": 118.1, "RPBE": 110.7}, "PBE0-D3(BJ)_entropy_at_298_K_and_1_bar_J_per_mol_K": 123}, "saddle": {"notes": "It's the lowest of 16 tries with the learned potential, refined in PBE0-D3(BJ). Only the potential's own saddle, which lies close by, was followed downhill to both sides.", "over_the_molecule": {"enthalpy_at_298_K_kJ_per_mol": {"ωB97M-V": 320.1, "PBE0-D3(BJ)": 308.3, "r²SCAN-D4": 290.4, "ωB97M(2)": 318.5, "CCSD(T)": 310.3}, "agreement": "They agree on its sign, and span 30 kJ/mol, or 9% of ωB97M-V's.", "the_same_in_plane_waves": {"rev-vdW-DF2": 271.8, "r²SCAN+rVV10": 289.9, "optB88-vdW": 272.7, "RPBE": 279.4}, "PBE0-D3(BJ)_entropy_at_298_K_and_1_bar_J_per_mol_K": -17}, "in_PBE0-D3(BJ)": {"imaginary_wavenumber_cm⁻¹": 1052, "breaking": [{"bond": "C–H", "length_Å": 1.705, "PBE0_order": 0.27}, {"bond": "N–H", "length_Å": 1.559, "PBE0_order": 0.26}], "forming": [{"bond": "H–H", "length_Å": 0.874, "PBE0_order": 0.63}], "atoms_Å": "C 0.000 0.000 0.000; H 0.995 0.414 -0.149; H -0.594 -0.134 -0.902; H 0.828 -1.476 0.209; N -0.649 0.020 1.137; C -0.042 -0.353 2.271; C -0.935 -0.602 3.444; H -0.861 -1.653 3.733; H -1.968 -0.362 3.201; H -0.607 -0.015 4.303; N 1.214 -0.764 2.358; H 1.084 -1.583 1.038; C 2.277 0.073 1.814; H 2.709 -0.319 0.887; H 1.955 1.103 1.631; H 3.079 0.100 2.554"}}, "forward_rate_at_300_°C": {"log10_per_s_in_100_Pa_of_N2": {"ωB97M-V": -17.0, "PBE0-D3(BJ)": -15.9, "r²SCAN-D4": -14.3, "ωB97M(2)": -16.8, "CCSD(T)": -16.1}, "in_ωB97M-V": {"at_high_pressure": {"log10_per_s": -17.0, "Arrhenius_energy_kJ_per_mol": 325, "log10_of_the_prefactor_per_s": 12.7}, "log10_of_the_share_of_10_Pa_of_this_reactant_that_this_step_alone_would_split_at_equilibrium": -1.1}}}], "these_channels_together": {"conditions": "10 Pa of the vapour in 100 Pa of N2. In ωB97M-V at 300 °C the fastest is HMe-amd → CH3NHC(CH3)N + CH3, which has only a ceiling. It's for single molecules, with no oligomer counted.", "fastest_of_them_at_300_°C": "the same in every method", "log10_of_the_ceiling_on_the_forward_rate_per_s": {"100 °C": {"ωB97M-V": -26.3, "PBE0-D3(BJ)": -25.4, "r²SCAN-D4": -21.9, "ωB97M(2)": -26.9, "CCSD(T)": -25.5}, "200 °C": {"ωB97M-V": -16.7, "PBE0-D3(BJ)": -15.9, "r²SCAN-D4": -13.2, "ωB97M(2)": -17.2, "CCSD(T)": -16.1}, "300 °C": {"ωB97M-V": -10.4, "PBE0-D3(BJ)": -9.8, "r²SCAN-D4": -7.5, "ωB97M(2)": -10.8, "CCSD(T)": -9.9}, "400 °C": {"ωB97M-V": -6.0, "PBE0-D3(BJ)": -5.5, "r²SCAN-D4": -3.5, "ωB97M(2)": -6.3, "CCSD(T)": -5.6}}, "spread_across_methods_in_powers_of_ten": {"100 °C": 5.0, "200 °C": 4.0, "300 °C": 3.3, "400 °C": 2.8}, "°C_at_which_the_ceiling_on_the_forward_rate_reaches_0.01_per_s": {"ωB97M-V": 530, "PBE0-D3(BJ)": 510, "r²SCAN-D4": 450, "ωB97M(2)": 540, "CCSD(T)": 515}, "°C_at_which_HMe-amd → CH3NHC(CH3)N + CH3_alone_would_split_1%_of_10_Pa_of_its_reactant_at_equilibrium": {"ωB97M-V": 710, "PBE0-D3(BJ)": 690, "r²SCAN-D4": 615, "ωB97M(2)": 720, "CCSD(T)": 690}}, "species": [{"species": "HMe-amd", "spin_in_ωB97M-V": "singlet", "in_PBE0-D3(BJ)": {"bond_lengths_Å": {"C–H": [1.09, 1.1], "C–N": [1.27, 1.37, 1.44], "C–C": [1.5], "N–H": [1.0]}, "dipole_moment_D": 2.5, "highest_filled_level_eV": -6.17, "orbital_gap_eV": 5.91, "zero_point_energy_kJ_per_mol": 372.7, "entropy_at_298_K_J_per_mol_K": 360, "atoms_Å": "C 0.000 0.000 0.000; H 0.200 0.490 -0.953; H -0.749 0.607 0.527; H -0.468 -0.968 -0.223; N 1.232 -0.131 0.734; C 1.192 -0.668 1.888; C -0.049 -1.161 2.576; H 0.160 -1.574 3.563; H -0.527 -1.937 1.976; H -0.771 -0.349 2.683; N 2.356 -0.861 2.578; H 2.276 -1.028 3.563; C 3.595 -0.322 2.087; H 3.803 -0.719 1.093; H 3.566 0.769 2.000; H 4.399 -0.611 2.762"}}, {"species": "CH3", "spin_in_ωB97M-V": "doublet", "in_PBE0-D3(BJ)": {"bond_lengths_Å": {"C–H": [1.08]}, "atoms_Å": "C 0.000 0.000 0.000; H 0.208 0.568 0.894; H -0.318 -1.029 0.076; H 0.110 0.460 -0.970"}}, {"species": "CH3NHC(CH3)N", "spin_in_ωB97M-V": "doublet", "in_PBE0-D3(BJ)": {"bond_lengths_Å": {"C–H": [1.09], "C–N": [1.27, 1.37, 1.44], "N–H": [1.0], "C–C": [1.5]}, "atoms_Å": "C 0.000 0.000 0.000; H -0.471 0.796 -0.587; H -0.401 -0.962 -0.314; H -0.260 0.159 1.047; N 1.436 -0.017 -0.135; H 1.814 -0.507 -0.927; C 2.167 1.059 0.298; C 3.630 1.056 -0.048; H 4.114 1.930 0.379; H 3.761 1.075 -1.132; H 4.104 0.154 0.344; N 1.679 2.003 0.986"}}, {"species": "CH3NC(CH3)NH", "spin_in_ωB97M-V": "doublet", "in_PBE0-D3(BJ)": {"bond_lengths_Å": {"C–H": [1.09, 1.1], "C–N": [1.31, 1.34, 1.43], "C–C": [1.5], "N–H": [1.02]}, "atoms_Å": "C 0.000 0.000 0.000; H -0.456 -0.824 0.564; H 0.238 0.781 0.734; H 0.929 -0.354 -0.444; N -0.872 0.487 -1.024; C -2.070 0.957 -0.651; C -2.530 0.993 0.776; H -2.545 -0.011 1.206; H -1.854 1.594 1.389; H -3.529 1.416 0.827; N -2.886 1.410 -1.575; H -2.405 1.306 -2.471"}}, {"species": "CH3NCCH2", "spin_in_ωB97M-V": "singlet", "in_PBE0-D3(BJ)": {"bond_lengths_Å": {"C–H": [1.08, 1.09], "C–C": [1.31], "C–N": [1.21, 1.45]}, "atoms_Å": "C 0.000 0.000 0.000; H -0.003 0.188 -1.064; H 0.878 -0.429 0.461; C -1.052 0.285 0.723; N -2.053 0.473 1.378; C -2.356 1.715 2.056; H -3.309 2.093 1.684; H -2.479 1.511 3.121; H -1.584 2.476 1.918"}}, {"species": "CH3NH2", "spin_in_ωB97M-V": "singlet", "in_PBE0-D3(BJ)": {"bond_lengths_Å": {"C–H": [1.09, 1.1], "C–N": [1.45], "N–H": [1.01]}, "atoms_Å": "C 0.000 0.000 0.000; H 1.076 0.137 0.119; H -0.432 -0.149 0.999; H -0.143 -0.922 -0.567; N -0.548 1.117 -0.752; H -1.544 1.007 -0.885; H -0.416 1.985 -0.251"}}, {"species": "CH3NC(CH3)NCH2", "spin_in_ωB97M-V": "singlet", "in_PBE0-D3(BJ)": {"bond_lengths_Å": {"C–H": [1.09, 1.1], "C–N": [1.26, 1.41, 1.45], "C–C": [1.49]}, "atoms_Å": "C 0.000 0.000 0.000; H 0.338 0.836 0.622; H -0.428 0.242 -0.972; N 0.085 -1.205 0.350; C 0.632 -1.557 1.596; C -0.352 -1.574 2.720; H 0.131 -1.961 3.614; H -0.730 -0.567 2.913; H -1.211 -2.197 2.462; N 1.830 -1.924 1.765; C 2.731 -1.918 0.635; H 2.240 -2.145 -0.317; H 3.212 -0.939 0.535; H 3.522 -2.647 0.812"}}, {"species": "H2", "spin_in_ωB97M-V": "singlet", "in_PBE0-D3(BJ)": {"bond_lengths_Å": {"H–H": [0.74]}, "atoms_Å": "H 0.000 0.000 0.000; H -0.017 0.678 -0.309"}}], "relaxed_again_in_plane_waves": {"method": "From the same search, relaxed in rev-vdW-DF2 with the spin held, and with vibrations by finite differences. Its entropy is harmonic, at 1 bar, with softer modes raised to 50 cm⁻¹.", "species": [{"species": "HMe-amd", "in_rev-vdW-DF2": {"spin": "singlet", "entropy_at_298_K_J_per_mol_K": 364, "wavenumbers_cm⁻¹_(imaginary_as_negative)": "96 117 140 166 214 263 303 353 464 560 615 790 954 1005 1038 1068 1090 1105 1113 1178 1282 1354 1387 1401 1418 1424 1434 1441 1457 1459 1494 1641 2866 2905 2924 2950 2993 2998 3006 3028 3038 3539"}}]}, "run_times": ["search over shapes, conformers and spins, with the learned potential OrbMol-v2, 8 runs (2 to 16 atoms): 13 to 89 s each on 4 vCPUs (AMD EPYC, Intel Xeon).", "rev-vdW-DF2 relaxations and vibrations in plane waves, in the DFT code (16 atoms): 821 s on 8 vCPUs (AMD EPYC).", "single points in four functionals in plane waves, in the DFT code, 11 runs (2 to 16 atoms): 44 to 180 s each on 8 vCPUs (AMD EPYC).", "PBE0-D3(BJ) relaxations and vibrations, in the DFT code, 8 runs (2 to 16 atoms): 4 to 91 s each on 4 vCPUs (AMD EPYC).", "single points in four functionals, with PBE0's charges and bond orders, in the DFT code, 10 runs (2 to 16 atoms): 6 to 109 s each on 4 vCPUs (AMD EPYC).", "survey of the ways to fall apart, with the learned potential OrbMol-v2 (16 atoms): 49 s on 4 vCPUs (Intel Xeon).", "CCSD(T) in a triple-zeta basis, and MP2 in a quadruple-zeta one, in the DFT code, 4 runs (14 to 16 atoms): 31 to 83 s each on 16 vCPUs (AMD EPYC).", "CCSD(T) in a triple-zeta basis, and MP2 in a quadruple-zeta one, in the DFT code, 3 runs (2 to 7 atoms): 3 to 7 s each on 4 vCPUs (AMD EPYC).", "CCSD(T) in a triple-zeta basis, and MP2 in a quadruple-zeta one, in the DFT code, 3 runs (9 to 12 atoms): 17 to 219 s each on 8 vCPUs (AMD EPYC).", "search for a saddle point, with the learned potential OrbMol-v2, 2 runs (16 atoms): 160 to 361 s each on 4 vCPUs (AMD EPYC, Intel Xeon).", "PBE0-D3(BJ) saddle search and vibrations, in the DFT code, 2 runs (16 atoms): 67 to 77 s each on 4 vCPUs (AMD EPYC)."]}